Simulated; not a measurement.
{"formula": "Ta2Ni9Ag", "space_group": "P4/mmm", "property": "relaxed structure and formation energy", "method": {"name": "r²SCAN", "program": "dft", "known_error": "On magnetic metals in our tests, it missed measured formation enthalpies by 0.08 eV per atom and volumes by 2% on average. Its competing phases and elements may have used any of our builds. Put on one zero, their energies agreed within 0.13 meV per atom in nine of ten, but about one magnetic run in fifty ended in another state."}, "notes": ["A learned potential took the relaxation's first steps, and DFT finished it. No distortion of lower symmetry was looked for, except any that an order of spins or orbitals brings, so the crystal may be unstable against one.", "The values with spin–orbit coupling rest on a further run, with no atom moved and the spins started along c. All the others leave it out.", "The hull is built from a list of measured and predicted phases of these elements, in the same method. Most of those were relaxed by a learned potential and then loosely by DFT, which in a few left the potential's cell as it was.", "In our tests the cohesive energies of 22 transition metals missed by 0.4 eV per atom on average, and a compound carries its elements' errors in proportion.", "The states at the Fermi level are averaged over about 0.1 eV.", "A label such as Ni1 counts that element's sites, in the structure's order.", "The formation energy is relative to bcc Ta, ferromagnetic fcc Ni and fcc Ag.", "Our list of phases has no other structure of this formula, so none was compared."], "caution": "Some of these results are doubtful; see the notes after them.", "structure": {"cell": {"a": 3.635, "c": 10.922}, "sites": [["Ta", "2g", 0, 0, 0.3284], ["Ni", "1c", 0.5, 0.5, 0], ["Ni", "2e", 0, 0.5, 0.5], ["Ni", "2h", 0.5, 0.5, 0.3376], ["Ni", "4i", 0, 0.5, 0.1729], ["Ag", "1a", 0, 0, 0]], "relaxed_in": "r²SCAN", "before_relaxation": {"source": "a guess, made by putting other elements into a known structure and scaling its cell", "space_group": "P4/mmm", "cell": {"a": 3.67, "c": 10.9}, "sites": [["Ta", "2g", 0, 0, 0.3231], ["Ni", "1c", 0.5, 0.5, 0], ["Ni", "2e", 0, 0.5, 0.5], ["Ni", "2h", 0.5, 0.5, 0.333], ["Ni", "4i", 0, 0.5, 0.1626], ["Ag", "1a", 0, 0, 0]]}}, "values": {"formation_energy_eV_per_atom": -0.157, "energy_above_hull_meV_per_atom": 71, "cohesive_energy_eV_per_atom": 5.21, "band_gap_eV": 0.0, "states_at_fermi_level_per_eV_per_atom": 0.26, "unenhanced_sommerfeld_coefficient_mJ_per_K2_per_mol_of_atoms": 0.6, "density_g_per_cm3": 11.48, "volume_Å3_per_atom": 12.03, "magnetic_order": "antiferromagnetic", "kind_of_order_is_decided_in_this_method": false, "net_moment_μB_per_formula_unit": 0.0, "formation_energy_with_spin_orbit_eV_per_atom": -0.161, "band_gap_with_spin_orbit_eV": 0.0, "states_at_fermi_level_with_spin_orbit_per_eV_per_atom": 0.26, "dimensions_of_bonding": 3, "is_polar": false, "nearest_neighbours_Å": {"Ta–Ni": 2.49, "Ni–Ni": 2.54, "Ni–Ag": 2.57}, "neighbours": {"Ta": "12 Ni (4 at 2.49, 4 at 2.57 and 4 at 2.61 Å) [cuboctahedron]", "Ni1": "4 Ag at 2.57 Å and 8 Ni at 2.62 Å [cuboctahedron]", "Ni2": "8 Ni (4 at 2.54 and 4 at 2.57 Å) and 4 Ta at 2.61 Å [cuboctahedron]", "Ni3": "8 Ni (4 at 2.54 and 4 at 2.56 Å) and 4 Ta at 2.57 Å [cuboctahedron]", "Ni4": "2 Ta at 2.49 Å, 8 Ni (2 at 2.56, 4 at 2.57 and 2 at 2.62 Å) and 2 Ag at 2.62 Å [cuboctahedron]", "Ag": "12 Ni (4 at 2.57 and 8 at 2.62 Å) [cuboctahedron]"}, "shortest_distances_of_other_pairs_Å": {"Ta–Ag": 3.59, "Ta–Ta": 3.64, "Ag–Ag": 3.64}, "lowest_mixture_of_other_formulas": [{"formula": "TaNi3", "space_group": "I4/mmm", "share_of_atoms": 0.667, "formation_energy_eV_per_atom": -0.341, "structure_is_from": "the Materials Project"}, {"formula": "Ni", "share_of_atoms": 0.25}, {"formula": "Ag", "share_of_atoms": 0.083}], "energy_above_that_mixture_meV_per_atom": 71}, "notes_on_the_results": {"notes": ["The magnetic order is undecided, since the lowest states are too close to rank with confidence. Only some starts reach its moments, and DFT often gives such a metal moments that the real one lacks, so this one's may not be real."]}, "run_times": {"relaxation_and_ground_state": ["The learned potential PET-OMat, first guess at the structure, which DFT may not use (12 atoms): 11 s on 4 vCPUs (Intel Xeon).", "r²SCAN single point, 7 runs (12 atoms): from 7 s (256 k-points, light settings) to 25 s (800 k-points) on 4 vCPUs, summing to 2.2 min.", "r²SCAN single point, 8 runs (spin-polarised): from 13 s to 46 s (both of those: 24 atoms, 128 k-points, light settings) on 16 vCPUs (AMD EPYC), summing to 3.1 min.", "r²SCAN relaxation (12 atoms, 256 k-points, 6 steps): 8 s on 16 vCPUs (AMD EPYC).", "r²SCAN single point with band energies (24 atoms, 400 k-points, bands at 87 k-points, spin-polarised): 60 s on 16 vCPUs (AMD EPYC).", "r²SCAN single point with density of states (24 atoms, 64 k-points, 512-point k-mesh for the density of states, spin-polarised): 28 s on 16 vCPUs (AMD EPYC).", "r²SCAN+SOC single point with density of states (24 atoms, 64 k-points, 512-point k-mesh for the density of states): 98 s on 16 vCPUs (AMD EPYC).", "Together these used 1.9 vCPU-hours."]}}